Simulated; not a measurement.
{"formula": "RbTlSiTe2S", "space_group": "C2/m", "property": "electric field gradients and quadrupole couplings", "method": {"name": "r²SCAN+rVV10", "program": "dft", "known_error": "In our tests on 74 crystals, 83 quadrupole couplings of various elements lay typically 10% from the measured ones, and within 25% four times in five, though small ones can be far off."}, "notes": ["The gradients are for atoms at rest. Vzz is the tensor's principal value of largest size. A coupling is the size of eQVzz/h, for the isotope's tabulated quadrupole moment Q (Stone, IAEA, INDC(NDS)-0833, 2021). A site's number counts its element's sites in the structure's order.", "Spin–orbit coupling is left out, which can move the gradients at and beside Tl and Te. In our tests it moved some heavy elements' by next to nothing, and Bi's in Bi₂Se₃ by over half.", "We haven't compared a gradient at Tl with measurement, so the known error doesn't cover it.", "The remaining notes are on the crystal's structure and ground state.", "The gap in r²SCAN+rVV10 is typically 20 to 30% too narrow, by our tests.", "With spin–orbit coupling a gap in r²SCAN+rVV10 is usually too narrow, so it needn't be nearer the real one than the gap without."], "values": {"sites": {"Rb": {"Vzz_1e21_V_per_m2": 2.77, "asymmetry": 0.5, "Vzz_axis": "at 62° to its shortest bond (to S)", "isotope": "87Rb", "quadrupole_coupling_size_MHz": 8.94, "highest_NQR_line_MHz": 4.65}, "Tl": {"Vzz_1e21_V_per_m2": -8.27, "asymmetry": 0.05}, "Si": {"Vzz_1e21_V_per_m2": 1.94, "asymmetry": 0.8}, "Te1": {"Vzz_1e21_V_per_m2": 42.8, "asymmetry": 0.07}, "Te2": {"Vzz_1e21_V_per_m2": 46.9, "asymmetry": 0.4}, "S": {"Vzz_1e21_V_per_m2": -12.3, "asymmetry": 0.59, "isotope": "33S", "quadrupole_coupling_size_MHz": 20.6, "highest_NQR_line_MHz": 10.9}}}, "structure": {"cell": {"a": 13.946, "b": 7.069, "c": 10.349, "beta": 127.09}, "sites": [["Rb", "4i", 0.2428, 0, 0.8511], ["Tl", "4i", 0.3901, 0, 0.617], ["Si", "4i", 0.1041, 0, 0.1724], ["Te", "4i", 0.0909, 0, 0.399], ["Te", "4i", 0.3127, 0, 0.2584], ["S", "4g", 0, 0.2293, 0]], "relaxed_in": "r²SCAN+rVV10", "starting_structure": "a calculated one from the Open Quantum Materials Database"}, "ground_state": {"method": "r²SCAN+rVV10", "program": "dft", "energy_above_hull_meV_per_atom": 8, "magnetic_order": "none"}, "run_times": {"this_property": ["r²SCAN+rVV10 single point with electric field gradients (12 atoms, 108 k-points): 7 s on 16 vCPUs (AMD EPYC)."]}}